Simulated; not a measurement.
{"formula": "NiFe2O4", "space_group": "Imma", "property": "an insulator's band gap by Slater's half-occupation idea, a semilocal stand-in for GW", "method": {"name": "the DFT-1/2 method, starting from the crystal as relaxed in r²SCAN+U (U = 2.4 eV on Ni and 2.5 eV on Fe)", "program": "VASP 6.6.1; Quantum ESPRESSO 7.5 for the free atoms' tabulated potentials", "in_general": "Ferreira, Marques and Teles's method (2008) adds to PBEsol the change in an atom's potential on losing half an electron, cut off to give the widest gap. It is self-consistent, without spin–orbit coupling. Quantum ESPRESSO's atomic code gives that change in the potential, and VASP the levels. Our own scripts trim the change, add it to the PAW data, choose the shells and radii, and find the band edges.", "caveats": ["The real crystal is a cubic inverse spinel, with Ni and Fe mixed on the octahedral sites. This is an ordered model of it, in Imma, whose a and b axes lie at 45° to the cube's."]}, "caution": "Some of these results are doubtful; see the notes after them.", "structure": {"cell": {"a": 5.931, "b": 5.904, "c": 8.333}, "sites": [["Ni", "4a", 0, 0, 0], ["Fe", "4c", 0.25, 0.25, 0.25], ["Fe", "4e", 0, 0.25, 0.6211], ["O", "8h", 0, 0.0145, 0.2481], ["O", "8i", 0.2411, 0.25, 0.0095]], "relaxed_in": "r²SCAN+U (U = 2.4 eV on Ni and 2.5 eV on Fe)", "starting_structure": "a calculated one from the Materials Project"}, "values": {"band_gap_in_PBEsol-1/2_in_eV": null, "excess_of_the_least_direct_gap_over_the_band_gap_in_PBEsol-1/2_in_eV": null}, "notes_on_the_results": {"notes": ["Band gap in PBEsol-1/2, by VASP, on the structure and in the magnetic order that r²SCAN+U gave: not settled, since a moment turned over or died, so that the magnetic order is no longer the ground state's. The state that it went to has a gap of 1.01 eV, which isn't counted.", "Moments within atomic spheres in PBEsol-1/2: Ni 1.62 μB (r²SCAN+U has 1.64), Fe 3.81 to 4.00 μB (r²SCAN+U has 3.73 to 3.96).", "The method is poor for magnets. In our tests the gaps of Fe₂O₃, MnO and NiO lay 0.6, 1.6 and 3.3 eV under the measured ones, Cr₂O₃'s wasn't widened, and CoO's and EuO's stayed closed. Both spins have the same correction here, but Doumont, Tran and Blaha (2019) did little better on the first five with one that depends on the spin."], "on_the_method": {"caveats": ["The method is poor for magnets. In our tests the gaps of Fe₂O₃, MnO and NiO lay 0.6, 1.6 and 3.3 eV under the measured ones, Cr₂O₃'s wasn't widened, and CoO's and EuO's stayed closed. Both spins have the same correction here, but Doumont, Tran and Blaha (2019) did little better on the first five with one that depends on the spin."]}}, "run_times": {"this_calculation": ["VASP, PBEsol-1/2 ground state and band-edge search, with the coarser runs that choose the correction (14 atoms, 4×4×4 k-mesh, spin-polarised): 2.7 h on 16 vCPUs (Intel Xeon)."]}}